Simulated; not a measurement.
{"formula": "SrHgTi2O6", "space_group": "C2/c", "property": "orbital make-up of the electronic states", "method": {"name": "r²SCAN, with Löwdin's projections of the states", "program": "our DFT code", "known_error": "In our tests on 61 crystals, our DFT code and VASP agreed within 0.05 eV on a centre and 1 point on a share nine times in ten, but another choice of orbitals often changes a share by 10 to 60% of itself, and typically moves a centre by 0.1 eV, or by 0.3 for an early metal's d and 0.7 for a metal's p."}, "notes": ["Our DFT code projects the states on free atoms' orbitals, made orthogonal by Löwdin's method, and our own script averages over energy, so counts and shares are approximate.", "A shell's centre is the mean energy of the middle 80% of its filled states, over all its element's atoms, and its marks are the means around their 10% and 90% points. Its count includes its share of the bonds, so a formally empty shell has one too.", "What a shell has below the lowest energy that is counted, as in the 2s bands of N, O and F, is left out, so its count can be short.", "Energies are from the valence-band top, and states are counted down to −12 eV, or −17 for Hg 5d. A shell may have gaps between its marks, so its centre is a mean and needn't be a level. Weight in a distant band can pull a mark far out, and the centre too.", "The shares of the highest filled and the lowest empty state are means over any states that are degenerate with them. Those within 0.3 eV can differ, since a flatter band nearby can outweigh that state.", "The empty d shell of Sr is projected on for the shares, and not for the counts.", "The d shell of Sr is wide enough to take in part of the neighbours' states, so its weight in the filled states can be too high.", "These states are calculated without spin–orbit coupling, which would split Hg 5d.", "The remaining notes are on the crystal's structure and ground state.", "In a wide-gap oxide of Ti, V, Nb, Ta, Mo or W, the gap in r²SCAN is typically 0 to 15% below the measured edge of absorption, by our tests."], "caution": "Some of these results are doubtful; see the notes after them.", "structure": {"cell": {"a": 9.521, "b": 11.102, "c": 6.4, "beta": 114.94}, "sites": [["Sr", "4e", 0, 0.0978, 0.25], ["Hg", "4e", 0, 0.7469, 0.25], ["Ti", "8f", 0.1508, 0.4265, 0.1919], ["O", "8f", 0.1091, 0.268, 0.0987], ["O", "8f", 0.1139, 0.4595, 0.4556], ["O", "8f", 0.1454, 0.0712, 0.6757]], "relaxed_in": "r²SCAN", "starting_structure": "a calculated one from the Alexandria database"}, "values": {"filled_shells": {"Hg 5d": {"electrons_per_atom": 9.7, "centre_eV": -5.05, "lower_mark_eV": -5.9, "upper_mark_eV": -2.7}, "Ti 3d": {"electrons_per_atom": 2.0, "centre_eV": -2.48, "lower_mark_eV": -3.7, "upper_mark_eV": -1.0}, "O 2p": {"electrons_per_atom": 5.0, "centre_eV": -1.76, "lower_mark_eV": -3.7, "upper_mark_eV": -0.2}}, "shares_within_0.3_eV_of_the_valence_band_top_percent": {"O 2p": 90, "Hg 5d": 4, "Ti 3d": 2, "Sr 4d": 1, "the rest": 3}, "shares_within_0.3_eV_of_the_conduction_band_bottom_percent": {"Ti 3d": 25, "O 2p": 14, "Hg 5d": 5, "Sr 4d": 2, "the rest": 54}, "shares_of_the_highest_filled_state_percent": {"O 2p": 94, "Hg 5d": 2, "Ti 3d": 2, "the rest": 1}, "shares_of_the_lowest_empty_state_percent": {"O 2p": 17, "Ti 3d": 8, "Hg 5d": 7, "Sr 4d": 2, "the rest": 66}}, "ground_state": {"method": "r²SCAN", "program": "our DFT code", "energy_above_hull_meV_per_atom": 63, "magnetic_order": "none"}, "notes_on_the_results": {"notes": ["The rest of the states lies in shells that aren't named, such as most elements' outer s, or in no orbital, as between the atoms. At the conduction-band bottom it is so large that the named shells are a poor description. Most metals' empty p shells aren't projected on, so their neighbours' counts and shares take in part of that weight."]}, "run_times": {"this_property": ["Our DFT code, r²SCAN single point with density of states, 2 runs (20 atoms, 80 k-points, 640-point k-mesh for the density of states): 51 to 52 s each on 16 vCPUs (Intel Xeon).", "Of these, the runs added for the analysis of the shells (methods run: r²SCAN) used 14 vCPU-minutes.", "Of these, the runs added for the analysis of the band edges (methods run: r²SCAN) used 14 vCPU-minutes.", "A calculation may also rest on runs that weren't added for it."]}}